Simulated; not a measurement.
{"subject": "A step of wet etching: the Si–N bond of SiF₃–NHBH₂, attacked in water by F⁻, with 3 further water molecules", "context": "The cluster is a free molecule that stands for one site of SiBN, with no lattice to hold it. The etchant is met in ammonium fluoride and buffered HF. Clusters and etchants are crossed systematically, so this needn't be a workable etch, and one step's rate isn't a film's etch rate.", "cluster_smiles": "B[NH:2][Si:1](F)(F)F", "etchant_smiles": "[F-:3]", "numbered_atoms": "1 is the centre, 2 leaves it, and 3 or an atom like it attacks. Protons on N, O, S and halogens are free to move, so the names are of the starting forms.", "total_charge": -1, "method": {"search": "A learned potential (OrbMol-v2), with a correction for the solvent that we fitted to DFT, searched at random for the complexes, intermediates and saddles, with protons passing directly or by way of the other molecules. It kept only paths on which the named etchant breaks the named bond, though a water may bind the centre too, and which leave the cluster's other bonds whole. So an attack by another of the molecules, on another bond or on a capping group may be faster. Most of that search ran on a quicker network that we taught to copy the potential, which then refined the lowest. All structures are closed shells, so no path by way of radicals, or of the solid's own electrons and holes, was searched.", "structures_and_vibrations": "B3LYP-D4 in PySCF, in a C-PCM continuum of water with SMD's radii (but at least 2 Å for metals), then converged the lowest candidates, followed each saddle downhill to both its ends by relaxations in short steps, and gave the vibrations, by differences of its forces. Its basis is def2-SVP on H to F, and def2-TZVP on heavier atoms without the main groups' f functions, with diffuse functions on N, chalcogens and halogens. Every structure, vibration and energy here is from DFT or beyond. ", "energies": "Final energies are single points by PySCF, in the def2-TZVPD basis with density fitting, in SMD's continuum of water at 25 °C, with SMD18's radii for Br and I and at least 2 Å for each metal. Elements past Kr have def2's scalar-relativistic core potentials, and there is no other relativity, no spin–orbit coupling and no counterpoise correction. The second continuum is C-PCM, with 1.2 times the van der Waals radii (1.32 Å for H, and at least 2.4 Å for metals) and no surface tensions. The values in a vacuum are on the same structures. There most ions with two or more negative charges don't bind their last electrons, which only the basis holds in. CCSD(T) is a composite estimate of its basis limit in a vacuum, with ωB97M-V's solvation energy added: Hartree–Fock in quadruple zeta, MP2's correlation extrapolated from triple and quadruple zeta (both by PySCF), and Psi4's DLPNO-CCSD(T) less its local MP2 in triple zeta, with its normal cut-offs, but for a tight one on pairs and looser ones on triples. The bases are jun-cc-pV(n+d)Z for H, B to F and Al to Cl, cc-pwCVnZ for the d block, and aug-cc-pwCVnZ less its highest diffuse shell for the heavier p block, with core potentials from Cu on. The d block's outer cores and the heavier p block's d shells are correlated, and other cores are frozen. On 14 small reactions of ours, the local approximation was 0.014 eV (0.6% of their mean size) from canonical CCSD(T) on average, and at most 0.04 eV (3%), and bound every complex a little too weakly.", "charges_and_bond_orders": "Charges, Wiberg's bond orders (both in intrinsic atomic orbitals) and frontier levels are ωB97M-V's in SMD. Atoms are numbered by their lines in that point's own structure, and angles are in degrees.", "free_energies": "A free energy adds to each method's energy the zero-point and thermal terms of a rigid rotor and harmonic oscillator, with Grimme's free-rotor entropy for soft modes, at 1 mol/L. Each state is the lowest arrangement that was found for it, with no symmetry number or entropy of conformers, so values are for one bond. Changes of conformer and of hydrogen bonds, the moves of protons away from an intermediate's centre or within the reactants' and products' complexes, and a metal's uptake of water are all taken to be fast.", "barriers_and_rates": "The barrier is the largest rise in free energy along the path, from the separate reactants, their complex, or any intermediate that is reached before that rise's top. B3LYP-D4, with estimated thermal terms, judges which minima off the path are so reached. But where such a minimum seemed deep enough to raise the barrier, and its way in lay within about 30 kJ/mol of that top, ωB97M-V at 25 °C settles it for all methods. Every method's barrier is along the path that is lowest by ωB97M-V, which needn't be its own lowest. Rates are Eyring's, with no tunnelling or recrossing. The continuum is that of pure water at 25 °C at every temperature, which is a rough stand-in for a hot or concentrated bath, and its own entropy is counted in the energy. Bringing molecules together costs a gas's entropy here, so a barrier from the separate reactants probably grows too fast with temperature, by roughly 15 kJ/mol in 100 K, and these rates give no reliable activation energy."}, "known_errors": "These calculations missed their check against measurements, in every method. On 31 measured rates of molecules in water, ωB97M-V's barriers are 13 kJ/mol (17%) off on average, which is over a hundredfold in rate. It orders 49 of 53 clearly different pairs of molecules' rates rightly, but its differences are about as far off as the measured ones are large. Against 19 etch rates of Si, Ge and their compounds, each taken as one site's barrier, it's 27 kJ/mol (30%) off, and orders only 16 of 21 clear pairs rightly, so it doesn't predict selectivities. Its 22 activation energies are 30 kJ/mol (51%) too low on average. No molecule tested an oxidation, fluoride's attack on Si, or any bond of Si or Ge but Si–O, and nothing tested HfO₂, ZrO₂, a low-k film or any III–V compound but AlN. For Si–N bonds, ωB97M-V's barriers are 38 kJ/mol (40%) too low on average against six etch rates of silicon nitride, and they wrongly make it faster than silica in dilute HF. In our own tests, three new searches in place of the one, with an earlier and less thorough way of following them up, moved 102 barriers by 4 kJ/mol (6%) on average, 13 of them by over 10, and by at most 26. Converging and vibrating the structures again in a triple-zeta basis on every atom moved 21 smaller cases' barriers by 1.2 kJ/mol (1.4%) on average, and by at most 4. The forces leave out the grid's response. Adding it, on a finer grid, moved 34 structures' free energies by 0.3 kJ/mol on average (0.4% of a typical barrier), and by at most 3.", "separate_reactants": {"about": "The zero of every level is the cluster alone at 1 mol/L, and the etchant together with its waters at 1 mol/L, each in the continuum.", "cluster": {"centre": "Si3", "centre's_charge": 2.12, "centre's_neighbours": [{"atoms": "Si3–N2", "group": "NH(B), which leaves", "length_ang": 1.688, "bond_order": 0.76, "charge": -1.01, "hydrogen_bonds_accepted": 0}, {"atoms": "Si3–F4", "group": "F", "length_ang": 1.586, "bond_order": 0.67, "charge": -0.56, "hydrogen_bonds_accepted": 0, "angle_from_the_leaving_atom": 110}, {"atoms": "Si3–F5", "group": "F", "length_ang": 1.588, "bond_order": 0.66, "charge": -0.56, "hydrogen_bonds_accepted": 0, "angle_from_the_leaving_atom": 113}, {"atoms": "Si3–F6", "group": "F", "length_ang": 1.589, "bond_order": 0.66, "charge": -0.56, "hydrogen_bonds_accepted": 0, "angle_from_the_leaving_atom": 113}], "highest_filled_eV": -11.646, "lowest_empty_eV": 0.733}, "etchant_with_its_waters": {"molecules": "F⁻ + 3 H₂O", "highest_filled_eV": -11.043, "imaginary_modes_counted_as_real_per_cm": ["44i"]}}, "mechanism": "associative: the centre takes a new group, and the bond breaks afterwards", "lowest_path_found": [{"point": "the reactants' complex", "molecules": "BSiH₃NF₃ + F⁻ + 3 H₂O", "free_energy_at_25_C_kJ_per_mol": {"ωB97M-V": 21.8, "PBE0-D3(BJ)": 21.7, "r²SCAN-D4": 18.4, "LC-ωPBE-D3(BJ)": 25.7, "CCSD(T)": 23.3, "ωB97M-V in C-PCM": 25.5}, "energy_without_thermal_terms_by_ωB97M-V_kJ_per_mol": -35.0, "centre": "Si3", "centre's_charge": 2.1, "centre's_neighbours": [{"atoms": "Si3–N2", "group": "NH(B), which leaves", "length_ang": 1.681, "bond_order": 0.78, "charge": -1.02, "hydrogen_bonds_accepted": 0}, {"atoms": "Si3–F4", "group": "F", "length_ang": 1.59, "bond_order": 0.66, "charge": -0.56, "hydrogen_bonds_accepted": 0, "angle_from_the_leaving_atom": 111}, {"atoms": "Si3–F5", "group": "F", "length_ang": 1.59, "bond_order": 0.66, "charge": -0.57, "hydrogen_bonds_accepted": 0, "angle_from_the_leaving_atom": 112}, {"atoms": "Si3–F6", "group": "F", "length_ang": 1.592, "bond_order": 0.66, "charge": -0.57, "hydrogen_bonds_accepted": 0, "angle_from_the_leaving_atom": 115}]}, {"point": "held point 1", "what": "No lower saddle was found for this part, in which Si3–F7 forms. In its place this is the structure relaxed with Si3–F7 held apart, from which DFT falls to the bonded side when it's let go.", "force_left_on_that_bond_eV_per_ang": 0.01, "free_energy_at_25_C_kJ_per_mol": {"ωB97M-V": 22.1, "PBE0-D3(BJ)": 23.6, "r²SCAN-D4": 18.4, "LC-ωPBE-D3(BJ)": 25.3, "CCSD(T)": 23.9, "ωB97M-V in C-PCM": 26.5}, "energy_without_thermal_terms_by_ωB97M-V_kJ_per_mol": -32.9, "centre": "Si3", "centre's_charge": 2.1, "centre's_neighbours": [{"atoms": "Si3–N2", "group": "NH(B), which leaves", "length_ang": 1.682, "bond_order": 0.78, "charge": -1.01, "hydrogen_bonds_accepted": 0}, {"atoms": "Si3–F4", "group": "F", "length_ang": 1.591, "bond_order": 0.66, "charge": -0.56, "hydrogen_bonds_accepted": 0, "angle_from_the_leaving_atom": 113}, {"atoms": "Si3–F5", "group": "F", "length_ang": 1.591, "bond_order": 0.66, "charge": -0.56, "hydrogen_bonds_accepted": 0, "angle_from_the_leaving_atom": 113}, {"atoms": "Si3–F6", "group": "F", "length_ang": 1.588, "bond_order": 0.66, "charge": -0.56, "hydrogen_bonds_accepted": 0, "angle_from_the_leaving_atom": 112}, {"atoms": "Si3–F7", "group": "F", "length_ang": 3.28, "bond_order": 0, "charge": -0.69, "hydrogen_bonds_accepted": 4, "angle_from_the_leaving_atom": 57}], "other_imaginary_modes_counted_as_real_per_cm": ["15i"]}, {"point": "intermediate 1", "what": "an adduct", "molecules": "BSiH₃NF₄⁻ + 3 H₂O", "free_energy_at_25_C_kJ_per_mol": {"ωB97M-V": -31.0, "PBE0-D3(BJ)": -22.7, "r²SCAN-D4": -31.1, "LC-ωPBE-D3(BJ)": -23.1, "CCSD(T)": -27.7, "ωB97M-V in C-PCM": -33.4}, "energy_without_thermal_terms_by_ωB97M-V_kJ_per_mol": -103.6, "centre": "Si3", "centre's_charge": 2.01, "centre's_neighbours": [{"atoms": "Si3–N2", "group": "NH(B), which leaves", "length_ang": 1.745, "bond_order": 0.69, "charge": -0.97, "hydrogen_bonds_accepted": 0}, {"atoms": "Si3–F4", "group": "F", "length_ang": 1.701, "bond_order": 0.5, "charge": -0.61, "hydrogen_bonds_accepted": 1, "angle_from_the_leaving_atom": 93}, {"atoms": "Si3–F5", "group": "F", "length_ang": 1.634, "bond_order": 0.6, "charge": -0.6, "hydrogen_bonds_accepted": 0, "angle_from_the_leaving_atom": 121}, {"atoms": "Si3–F6", "group": "F", "length_ang": 1.641, "bond_order": 0.59, "charge": -0.6, "hydrogen_bonds_accepted": 0, "angle_from_the_leaving_atom": 124}, {"atoms": "Si3–F7", "group": "F", "length_ang": 1.712, "bond_order": 0.49, "charge": -0.63, "hydrogen_bonds_accepted": 1, "angle_from_the_leaving_atom": 90}]}, {"point": "saddle 1", "what": "Between the two ends of its descents, Si3–O10 forms.", "unstable_mode_per_cm": "83i", "that_mode_mostly_changes": ["Si3–O10"], "free_energy_at_25_C_kJ_per_mol": {"ωB97M-V": -11.8, "PBE0-D3(BJ)": -1.3, "r²SCAN-D4": -11.5, "LC-ωPBE-D3(BJ)": -1.2, "CCSD(T)": -6.9, "ωB97M-V in C-PCM": -17.3}, "energy_without_thermal_terms_by_ωB97M-V_kJ_per_mol": -80.9, "centre": "Si3", "centre's_charge": 2.0, "centre's_neighbours": [{"atoms": "Si3–N2", "group": "NH(B), which leaves", "length_ang": 1.754, "bond_order": 0.65, "charge": -0.96, "hydrogen_bonds_accepted": 0}, {"atoms": "Si3–F4", "group": "F", "length_ang": 1.662, "bond_order": 0.56, "charge": -0.62, "hydrogen_bonds_accepted": 0, "angle_from_the_leaving_atom": 107}, {"atoms": "Si3–F5", "group": "F", "length_ang": 1.672, "bond_order": 0.54, "charge": -0.63, "hydrogen_bonds_accepted": 0, "angle_from_the_leaving_atom": 99}, {"atoms": "Si3–F6", "group": "F", "length_ang": 1.662, "bond_order": 0.57, "charge": -0.62, "hydrogen_bonds_accepted": 0, "angle_from_the_leaving_atom": 107}, {"atoms": "Si3–F7", "group": "F", "length_ang": 1.709, "bond_order": 0.5, "charge": -0.61, "hydrogen_bonds_accepted": 1, "angle_from_the_leaving_atom": 95}, {"atoms": "Si3–O10", "group": "OH₂", "length_ang": 2.841, "bond_order": 0.08, "charge": -0.8, "hydrogen_bonds_accepted": 0, "angle_from_the_leaving_atom": 178}]}, {"point": "intermediate 2", "what": "an adduct", "molecules": "BSiH₅NOF₄⁻ + 2 H₂O", "free_energy_at_25_C_kJ_per_mol": {"ωB97M-V": -18.4, "PBE0-D3(BJ)": -6.6, "r²SCAN-D4": -20.3, "LC-ωPBE-D3(BJ)": -8.8, "CCSD(T)": -9.4, "ωB97M-V in C-PCM": -22.8}, "energy_without_thermal_terms_by_ωB97M-V_kJ_per_mol": -99.5, "centre": "Si3", "centre's_charge": 1.95, "centre's_neighbours": [{"atoms": "Si3–N2", "group": "NH(B), which leaves", "length_ang": 1.803, "bond_order": 0.6, "charge": -0.92, "hydrogen_bonds_accepted": 0}, {"atoms": "Si3–F4", "group": "F", "length_ang": 1.724, "bond_order": 0.47, "charge": -0.61, "hydrogen_bonds_accepted": 1, "angle_from_the_leaving_atom": 95}, {"atoms": "Si3–F5", "group": "F", "length_ang": 1.694, "bond_order": 0.51, "charge": -0.65, "hydrogen_bonds_accepted": 0, "angle_from_the_leaving_atom": 97}, {"atoms": "Si3–F6", "group": "F", "length_ang": 1.698, "bond_order": 0.51, "charge": -0.65, "hydrogen_bonds_accepted": 0, "angle_from_the_leaving_atom": 93}, {"atoms": "Si3–F7", "group": "F", "length_ang": 1.694, "bond_order": 0.51, "charge": -0.65, "hydrogen_bonds_accepted": 0, "angle_from_the_leaving_atom": 95}, {"atoms": "Si3–O10", "group": "OH₂", "length_ang": 1.976, "bond_order": 0.36, "charge": -0.69, "hydrogen_bonds_accepted": 0, "angle_from_the_leaving_atom": 179}]}, {"point": "saddle 2", "what": "Between the two ends of its descents, Si3–N2 breaks, H13 moves from O9 to O8, H15 moves from O8 to N2 and H16 moves from O10 to O9.", "unstable_mode_per_cm": "547i", "that_mode_mostly_changes": ["N2–H15", "O8–H15"], "free_energy_at_25_C_kJ_per_mol": {"ωB97M-V": 45.3, "PBE0-D3(BJ)": 47.7, "r²SCAN-D4": 30.9, "LC-ωPBE-D3(BJ)": 47.6, "CCSD(T)": 61.2, "ωB97M-V in C-PCM": 44.6}, "energy_without_thermal_terms_by_ωB97M-V_kJ_per_mol": -29.8, "centre": "Si3", "centre's_charge": 1.95, "centre's_neighbours": [{"atoms": "Si3–N2", "group": "NH(B), which leaves", "length_ang": 1.921, "bond_order": 0.47, "charge": -0.93, "hydrogen_bonds_accepted": 1}, {"atoms": "Si3–F4", "group": "F", "length_ang": 1.722, "bond_order": 0.48, "charge": -0.66, "hydrogen_bonds_accepted": 0, "angle_from_the_leaving_atom": 91}, {"atoms": "Si3–F5", "group": "F", "length_ang": 1.722, "bond_order": 0.49, "charge": -0.66, "hydrogen_bonds_accepted": 0, "angle_from_the_leaving_atom": 87}, {"atoms": "Si3–F6", "group": "F", "length_ang": 1.72, "bond_order": 0.5, "charge": -0.66, "hydrogen_bonds_accepted": 0, "angle_from_the_leaving_atom": 176}, {"atoms": "Si3–F7", "group": "F", "length_ang": 1.71, "bond_order": 0.48, "charge": -0.66, "hydrogen_bonds_accepted": 0, "angle_from_the_leaving_atom": 90}, {"atoms": "Si3–O10", "group": "OH", "length_ang": 1.766, "bond_order": 0.54, "charge": -0.89, "hydrogen_bonds_accepted": 1, "angle_from_the_leaving_atom": 93}], "other_changing_bonds": [{"atoms": "N2–H15", "length_ang": 1.435, "bond_order": 0.28}, {"atoms": "O8–H13", "length_ang": 1.043, "bond_order": 0.62}, {"atoms": "O8–H15", "length_ang": 1.129, "bond_order": 0.52}, {"atoms": "O9–H13", "length_ang": 1.491, "bond_order": 0.21}]}, {"point": "the products' complex", "molecules": "SiHOF₄⁻ + BH₄N + 2 H₂O", "free_energy_at_25_C_kJ_per_mol": {"ωB97M-V": -74.1, "PBE0-D3(BJ)": -67.2, "r²SCAN-D4": -76.6, "LC-ωPBE-D3(BJ)": -65.7, "CCSD(T)": -70.5, "ωB97M-V in C-PCM": -80.1}, "energy_without_thermal_terms_by_ωB97M-V_kJ_per_mol": -145.8, "centre": "Si3", "centre's_charge": 2.04, "centre's_neighbours": [{"atoms": "Si3–N2", "group": "NH₂(B), which leaves", "length_ang": 3.975, "bond_order": 0, "charge": -0.77, "hydrogen_bonds_accepted": 0}, {"atoms": "Si3–F4", "group": "F", "length_ang": 1.639, "bond_order": 0.59, "charge": -0.61, "hydrogen_bonds_accepted": 0}, {"atoms": "Si3–F5", "group": "F", "length_ang": 1.641, "bond_order": 0.59, "charge": -0.61, "hydrogen_bonds_accepted": 0}, {"atoms": "Si3–F6", "group": "F", "length_ang": 1.687, "bond_order": 0.52, "charge": -0.65, "hydrogen_bonds_accepted": 0}, {"atoms": "Si3–F7", "group": "F", "length_ang": 1.724, "bond_order": 0.48, "charge": -0.63, "hydrogen_bonds_accepted": 1}, {"atoms": "Si3–O10", "group": "OH", "length_ang": 1.648, "bond_order": 0.74, "charge": -0.93, "hydrogen_bonds_accepted": 1}]}], "barrier": {"at_25_C_kJ_per_mol": {"ωB97M-V": 76.3, "PBE0-D3(BJ)": 70.4, "r²SCAN-D4": 61.9, "LC-ωPBE-D3(BJ)": 70.7, "CCSD(T)": 88.9, "ωB97M-V in C-PCM": 78.1}, "range_over_the_methods_kJ_per_mol": 27.0, "that_range_as_percent_of_ωB97M-V's_barrier": 35, "by_ωB97M-V_it_runs": "from intermediate 1 to saddle 2", "its_parts_by_ωB97M-V_kJ_per_mol": {"energy_in_a_vacuum": 191.3, "the_continuum": -117.5, "zero_point_energy": -7.6, "thermal_enthalpy": -8.3, "minus_T_times_entropy": 18.5}, "the_same_rise_by_the_structures'_B3LYP-D4_kJ_per_mol": 68.7}, "rates": [{"celsius": 25, "barrier_by_ωB97M-V_kJ_per_mol": 76.3, "log10_of_the_rate_per_second_with_1_mol_per_L_of_etchant": {"ωB97M-V": -0.6, "PBE0-D3(BJ)": 0.5, "r²SCAN-D4": 1.9, "LC-ωPBE-D3(BJ)": 0.4, "CCSD(T)": -2.8, "ωB97M-V in C-PCM": -0.9}, "log10_of_the_dilute_rate_constant_from_the_separate_reactants_by_ωB97M-V_L_per_mol_s": 4.9}, {"celsius": 80, "barrier_by_ωB97M-V_kJ_per_mol": 79.1, "log10_of_the_rate_per_second_with_1_mol_per_L_of_etchant": {"ωB97M-V": 1.2, "PBE0-D3(BJ)": 2.0, "r²SCAN-D4": 3.3, "LC-ωPBE-D3(BJ)": 2.0, "CCSD(T)": -0.7, "ωB97M-V in C-PCM": 0.9}}], "other_minima": [{"point": "intermediate 3", "what": "an adduct", "molecules": "BSiH₄NOF₃⁻ + HF + 2 H₂O", "free_energy_at_25_C_kJ_per_mol": {"ωB97M-V": -8.6, "PBE0-D3(BJ)": -6.6, "r²SCAN-D4": -11.4, "LC-ωPBE-D3(BJ)": -4.5, "CCSD(T)": -4.4, "ωB97M-V in C-PCM": -19.1}, "energy_without_thermal_terms_by_ωB97M-V_kJ_per_mol": -81.0, "centre": "Si3", "centre's_charge": 1.98, "centre's_neighbours": [{"atoms": "Si3–N2", "group": "NH(B), which leaves", "length_ang": 1.756, "bond_order": 0.67, "charge": -0.96, "hydrogen_bonds_accepted": 0}, {"atoms": "Si3–F4", "group": "F", "length_ang": 1.702, "bond_order": 0.5, "charge": -0.66, "hydrogen_bonds_accepted": 0, "angle_from_the_leaving_atom": 90}, {"atoms": "Si3–F5", "group": "F", "length_ang": 1.647, "bond_order": 0.59, "charge": -0.61, "hydrogen_bonds_accepted": 0, "angle_from_the_leaving_atom": 119}, {"atoms": "Si3–F6", "group": "F", "length_ang": 1.716, "bond_order": 0.48, "charge": -0.62, "hydrogen_bonds_accepted": 1, "angle_from_the_leaving_atom": 92}, {"atoms": "Si3–O10", "group": "OH", "length_ang": 1.679, "bond_order": 0.68, "charge": -0.85, "hydrogen_bonds_accepted": 1, "angle_from_the_leaving_atom": 123}]}], "net_reaction": {"about": "That bond's reaction with the neutral reagent, between separate molecules in the continuum with no explicit water, each at 1 mol/L but for water, which is pure. Against eight measured equilibria, ωB97M-V's net reactions are 28 kJ/mol (109%) too favourable for the four in which HF replaces a borate's OH, and 6 (47%) off on average for the rest. Against the NBS tables (Wagman et al., J. Phys. Chem. Ref. Data 11, Suppl. 2, 1982), ωB97M-V in SMD hydrates a lone HF 14 kJ/mol (43%) too weakly, and a water 4 kJ/mol (16%) too strongly, which by itself makes the side with HF too high.", "smiles": "BN[Si](F)(F)F + F >> BN + F[Si](F)(F)F", "free_energy_at_25_C_kJ_per_mol": {"ωB97M-V": -66.9, "PBE0-D3(BJ)": -64.9, "r²SCAN-D4": -73.9, "LC-ωPBE-D3(BJ)": -62.8, "CCSD(T)": -69.1, "ωB97M-V in C-PCM": -70.1}, "energy_without_thermal_terms_by_ωB97M-V_kJ_per_mol": -65.3}, "other_saddles_or_held_points": {"about": "These are the structures' own B3LYP-D4 energies, with no thermal terms, above the reactants' complex. None is on the paths above.", "list": [{"between": ["the products' complex", "a side reaction's product"], "is_a_saddle": true, "energy_kJ_per_mol": -44.1, "changing_bonds_ang": ["B–F 2.36", "N–Si 2.21"]}, {"between": ["intermediate 3", "intermediate 2"], "is_a_saddle": true, "energy_kJ_per_mol": 1.2, "changing_bonds_ang": ["Si–F 2.12", "F–H 1.16", "O–H 1.57", "O–H 1.02", "O–H 1.19"]}, {"between": ["the reactants' complex", "intermediate 3"], "is_a_saddle": true, "energy_kJ_per_mol": 3.3, "changing_bonds_ang": ["Si–O 2.71"]}, {"between": ["intermediate 3", "an adduct"], "is_a_saddle": true, "energy_kJ_per_mol": 9.2, "changing_bonds_ang": ["Si–F 2.13", "F–H 1.14", "O–H 1.21"]}, {"between": ["intermediate 2", "a side reaction's product"], "is_a_saddle": true, "energy_kJ_per_mol": 9.9, "changing_bonds_ang": ["N–H 1.43", "O–H 1.49", "O–H 1.13", "O–H 1.04", "O–H 1.57"]}, {"between": ["an adduct", "a side reaction's product"], "is_a_saddle": true, "energy_kJ_per_mol": 19.2, "changing_bonds_ang": ["N–H 1.45", "O–H 1.12"]}]}, "starts_in_the_search": 8590, "series": ["SiF₃ bound to N, in which what changes is the group that leaves", "SiF₃–NHBH₂ with each etchant"], "structures_ang": {"the separate cluster": ["B 1.322 -0.371 -0.742", "N 0.329 -0.549 0.253", "Si -1.024 0.444 0.425", "F -1.841 0.043 1.724", "F -0.648 1.982 0.551", "F -2.027 0.363 -0.804", "H 2.254 -1.130 -0.798", "H 1.203 0.550 -1.513", "H 0.432 -1.332 0.904"], "the reactants' complex": ["B 0.123 1.961 1.190", "N 0.211 1.058 0.108", "Si 0.526 1.469 -1.492", "F 1.179 0.256 -2.286", "F 1.534 2.694 -1.608", "F -0.747 1.917 -2.335", "F -0.317 -1.624 0.458", "O 2.024 -2.296 -0.522", "O -0.966 -1.383 2.983", "O -1.786 -1.185 -1.671", "H -0.142 1.541 2.289", "H 0.314 3.139 1.004", "H 0.024 0.051 0.298", "H 2.158 -1.660 -1.239", "H -0.722 -1.482 2.024", "H -1.274 -1.391 -0.846", "H -0.808 -0.447 3.173", "H 1.139 -2.053 -0.143", "H -2.471 -0.564 -1.384"], "held point 1": ["B -0.513 -0.027 -2.760", "N -0.292 0.182 -1.381", "Si -0.393 1.604 -0.489", "F -1.434 1.518 0.711", "F 0.986 2.022 0.186", "F -0.845 2.833 -1.386", "F 0.436 -1.280 0.835", "O -2.119 -1.831 1.122", "O 0.660 0.107 3.059", "O 2.928 -0.959 0.059", "H -0.381 -1.137 -3.211", "H -0.828 0.901 -3.463", "H -0.019 -0.617 -0.783", "H -1.153 -1.630 1.020", "H -2.555 -0.972 1.031", "H 0.562 -0.407 2.215", "H -0.027 0.787 3.012", "H 1.990 -1.081 0.360", "H 2.997 -0.013 -0.138"], "intermediate 1": ["B 0.327 2.145 -0.368", "N -0.124 1.009 -1.059", "Si -1.500 -0.046 -0.866", "F -2.047 0.768 0.523", "F -2.914 0.281 -1.616", "F -1.473 -1.434 0.010", "F -0.994 -0.959 -2.224", "O 1.442 -2.285 -1.357", "O -0.233 0.135 2.564", "O 1.871 -0.967 1.095", "H -0.266 2.585 0.584", "H 1.338 2.691 -0.752", "H 0.461 0.743 -1.850", "H 1.545 -1.814 -0.499", "H 0.625 -1.919 -1.741", "H -0.633 -0.535 3.139", "H -0.947 0.392 1.947", "H 2.415 -0.197 0.874", "H 1.108 -0.592 1.595"], "saddle 1": ["B 1.937 1.833 -2.625", "N 0.972 1.610 -1.639", "Si 0.940 0.529 -0.258", "F 0.201 -0.877 -0.747", "F 2.419 -0.223 -0.466", "F 1.584 1.353 1.033", "F -0.594 1.042 0.293", "O -1.726 -2.305 2.042", "O -2.908 -0.378 0.478", "O 0.816 -1.167 2.019", "H 2.980 1.223 -2.628", "H 1.720 2.653 -3.493", "H 0.128 2.176 -1.724", "H -1.706 -3.148 1.563", "H -3.191 -0.686 -0.396", "H 0.816 -0.517 2.736", "H -2.093 0.143 0.313", "H -2.215 -1.685 1.447", "H -0.080 -1.576 2.053"], "intermediate 2": ["B -1.159 -1.879 2.434", "N -0.332 -0.796 2.179", "Si -0.368 0.473 0.899", "F -0.694 -0.634 -0.382", "F -2.028 0.801 0.981", "F -0.053 1.732 1.993", "F 1.286 0.371 0.545", "O 1.130 1.472 -2.621", "O 0.925 -1.244 -2.446", "O -0.368 1.877 -0.491", "H -0.942 -2.609 3.382", "H -2.112 -2.116 1.719", "H 1.720 -1.706 -2.140", "H -1.259 2.067 -0.825", "H 2.040 1.775 -2.477", "H 0.220 1.727 -1.298", "H 0.371 -1.126 -1.642", "H 1.184 0.483 -2.648", "H 0.437 -0.669 2.837"], "saddle 2": ["B -0.835 1.257 -1.383", "N 0.310 1.075 -0.572", "Si 1.480 -0.446 -0.659", "F 1.192 -0.592 -2.350", "F 2.753 0.673 -0.967", "F 2.625 -1.725 -0.755", "F 1.770 -0.320 1.022", "O -0.702 1.015 1.783", "O -1.108 -1.468 1.928", "O 0.167 -1.576 -0.319", "H -1.521 0.307 -1.687", "H -1.177 2.366 -1.734", "H -0.956 0.015 1.941", "H -0.366 -1.765 -1.102", "H -0.279 1.042 0.737", "H -0.647 -1.597 1.030", "H -2.034 -1.722 1.791", "H -1.528 1.529 1.774", "H 0.859 1.932 -0.477"], "the products' complex": ["B 2.621 -0.035 0.590", "N 1.822 1.011 1.024", "Si -1.132 1.042 -1.635", "F -2.497 1.317 -2.500", "F 0.179 0.514 -2.469", "F -0.648 2.636 -1.901", "F -1.627 -0.602 -1.479", "O -1.514 -0.721 1.840", "O -0.245 -2.415 0.045", "O -1.077 1.268 -0.004", "H 3.747 -0.154 1.017", "H 2.187 -0.823 -0.222", "H 0.865 1.167 0.704", "H -1.069 -1.443 1.338", "H -2.432 -1.017 1.941", "H 0.680 -2.118 0.049", "H -0.677 -1.847 -0.625", "H -1.323 0.517 0.589", "H 2.141 1.703 1.697"], "intermediate 3": ["B 1.000 2.517 -0.593", "N 1.073 1.301 -1.287", "Si 0.003 -0.081 -1.441", "F 1.064 -0.792 -2.565", "F -1.172 -0.061 -2.594", "F -1.136 0.585 -0.342", "F 1.363 -3.520 -0.904", "O -1.081 -1.772 1.896", "O -1.076 0.936 2.363", "O 0.141 -1.458 -0.490", "H 1.922 3.298 -0.690", "H 0.049 2.803 0.091", "H 1.923 1.185 -1.838", "H -1.107 -0.848 2.242", "H -1.103 1.003 1.385", "H 0.871 -2.657 -0.760", "H -1.908 1.331 2.665", "H -0.480 -2.251 2.488", "H -0.348 -1.519 0.374"]}, "run_times": ["search by a learned potential (OrbMol-v2) plus a model of solvation, 2 runs (10 to 19 atoms): 170 to 1,293 s each on 16 vCPUs (AMD EPYC, Intel Xeon).", "convergence of saddles, with the descents to their ends, by B3LYP-D4 in C-PCM water, in PySCF, 9 runs (19 atoms): 299 to 764 s each on 8 vCPUs (AMD EPYC, Intel Xeon).", "relaxation of the lowest candidates by B3LYP-D4 in C-PCM water, in PySCF, 5 runs (19 atoms): 205 to 294 s each on 8 vCPUs (AMD EPYC, Intel Xeon).", "vibrations by B3LYP-D4 in C-PCM water, in PySCF, 8 runs (19 atoms): 205 to 425 s each on 16 vCPUs (AMD EPYC, Intel Xeon).", "search by a learned potential (OrbMol-v2) plus a model of solvation, 4 runs (2 to 9 atoms): 11 to 221 s each on 4 vCPUs (AMD EPYC, Intel Xeon).", "relaxation of the lowest candidates by B3LYP-D4 in C-PCM water, in PySCF, 5 runs (2 to 10 atoms): 12 to 149 s each on 4 vCPUs (AMD EPYC, Intel Xeon).", "vibrations by B3LYP-D4 in C-PCM water, in PySCF, 5 runs (2 to 10 atoms): 7 to 128 s each on 4 vCPUs (AMD EPYC, Intel Xeon).", "def2-TZVPD single points in PySCF, in four functionals in SMD water, and in ωB97M-V also in C-PCM and a vacuum, 13 runs (2 to 19 atoms): 11 to 499 s each on 4 vCPUs (AMD EPYC, Intel Xeon)."]}